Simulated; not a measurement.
{"material": "amorphous Zr₀.₉Ga₀.₁O₁.₉₅ on 4H-SiC", "family": "amorphous insulators on GaN and silicon carbide", "design": {"channel": "4H-SiC", "host": "Zr", "guest": "Ga", "share": 0.1, "nitrogen": 0}, "what": "one periodic stack of amorphous Zr₀.₉Ga₀.₁O₁.₉₅ and 4H-SiC(0001), with two interfaces", "formula": "Ga4Zr31C120H24O80Si120", "method": "Quenched from the melt with the learned potential PET-MAD, and partly relaxed in r²SCAN with the channel's inner planes held. The barriers use this stack's line-up, HSE06 edges for the channel, and dielectric-dependent PBE0 edges for the vibrating glass. The channel is two mirrored halves, whose backs are capped with hydrogen and face each other across a gap.", "check_against_measurements": {"summary": "Barriers for holes were compared with 18 photoemission values from three groups, mostly of simple oxides on GaN. A change of insulator within one group's values was 0.63 eV off, against 1.03 eV for predicting no change, but among the metal oxides alone it was hardly better than predicting no change. Barriers for electrons failed the same check (1.6 eV off, no better than no change), and oxynitrides, the interface's own dipole and the other properties are unchecked.", "properties": {"barrier for holes": {"bar": "missed, with an error in a change of 0.63 eV, where 0.5 was allowed and predicting no change gives 1.03", "least_change_taken_as_resolved": "0.65 eV"}}, "failed": {"barrier for electrons": "an error in a change of 1.63 eV, against a bar of 0.50 and 1.60 for predicting no change"}}, "known_limit": "Against 12 measured cases on GaN and SiC, ten of this method's conduction edges were within about 0.8 eV, as often high as low. MgO's was about 3 eV too low, and that of an oxide of Al and Ti 1.5 eV too high. So a change in the barrier for electrons between insulators was no better than predicting none.", "caveats": ["By our own rule, a cell is partly crystallised if its cations' strongest Bragg peak is over half a perfect crystal's. Glassy ones have 0.15 to 0.4 of it, and some lie between.", "The hybrid's gaps of these glasses can miss those of real films by about 2 eV either way. Silica's is 9.9 eV against a measured 8.9 (Afanas'ev and Stesmans, 2000), and MgO's barriers on GaN are 2.3 eV for holes and 0.1 for electrons, against a measured 1.2 and 2.8 (Supardan and colleagues, 2019)."], "quench_ps": 13.8, "partly_crystallised": false, "strongest_bragg_peak_of_the_cations": 0.44, "barriers_ev": {"electrons": 0.331, "holes": 2.178}, "r2scan_gap_at_one_k_point_ev": 2.465, "largest_force_left_ev_angstrom": 0.032, "structure_from_learned_potential": {"lattice_angstrom": [[9.228, 5.328, 0.0], [-9.228, 5.328, 0.0], [0.0, 0.0, 45.743]], "sites_fractional": [["Si", 0.0001, 0.4988, 0.6009], ["Si", 0.163, 0.8335, 0.5988], ["Si", 0.001, 0.0012, 0.5987], ["Si", 0.1707, 0.333, 0.5994], ["Si", 0.3325, 0.6687, 0.5989], ["Si", 0.3325, 0.1661, 0.5971], ["Si", 0.5017, 0.5028, 0.5995], ["Si", 0.667, 0.8368, 0.6012], ["Si", 0.4993, 0.9986, 0.5983], ["Si", 0.6701, 0.3344, 0.5998], ["Si", 0.8349, 0.6696, 0.5988], ["Si", 0.8322, 0.1652, 0.5991], ["C", 0.165, 0.6664, 0.5861], ["C", 0.3323, 0.9987, 0.585], ["C", 0.1669, 0.1674, 0.5847], ["C", 0.3339, 0.502, 0.5856], ["C", 0.5, 0.8327, 0.5856], ["C", 0.5025, 0.3351, 0.586], ["C", 0.6671, 0.6698, 0.5863], ["C", 0.833, 0.9999, 0.5857], ["C", 0.6667, 0.1669, 0.5852], ["C", 0.8351, 0.5008, 0.5862], ["C", 0.0001, 0.8351, 0.5845], ["C", 0.0016, 0.3331, 0.5866], ["Si", 0.1659, 0.6662, 0.5444], ["Si", 0.3329, 0.9995, 0.5438], ["Si", 0.1663, 0.1668, 0.5437], ["Si", 0.3333, 0.5004, 0.5443], ["Si", 0.5002, 0.8329, 0.5442], ["Si", 0.5009, 0.334, 0.5443], ["Si", 0.6666, 0.6676, 0.5446], ["Si", 0.8329, 0.9996, 0.5444], ["Si", 0.6667, 0.1668, 0.5441], ["Si", 0.8336, 0.4999, 0.5445], ["Si", 1.0, 0.8337, 0.5438], ["Si", 0.0003, 0.3333, 0.5446], ["C", 0.1667, 0.5, 0.5304], ["C", 0.3333, 0.8333, 0.5304], ["C", 0.1667, 1.0, 0.5304], ["C", 0.3333, 0.3333, 0.5304], ["C", 0.5, 0.6667, 0.5304], ["C", 0.5, 0.1667, 0.5304], ["C", 0.6667, 0.5, 0.5304], ["C", 0.8333, 0.8333, 0.5304], ["C", 0.6667, 1.0, 0.5304], ["C", 0.8333, 0.3333, 0.5304], ["C", 0.0, 0.6667, 0.5304], ["C", 0.0, 0.1667, 0.5304], ["Si", 0.1667, 0.5, 0.489], ["Si", 0.3333, 0.8333, 0.489], ["Si", 0.1667, 1.0, 0.489], ["Si", 0.3333, 0.3333, 0.489], ["Si", 0.5, 0.6667, 0.489], ["Si", 0.5, 0.1667, 0.489], ["Si", 0.6667, 0.5, 0.489], ["Si", 0.8333, 0.8333, 0.489], ["Si", 0.6667, 1.0, 0.489], ["Si", 0.8333, 0.3333, 0.489], ["Si", 0.0, 0.6667, 0.489], ["Si", 0.0, 0.1667, 0.489], ["C", 0.1667, 0.6667, 0.4752], ["C", 0.3333, 0.0, 0.4752], ["C", 0.1667, 0.1667, 0.4752], ["C", 0.3333, 0.5, 0.4752], ["C", 0.5, 0.8333, 0.4752], ["C", 0.5, 0.3333, 0.4752], ["C", 0.6667, 0.6667, 0.4752], ["C", 0.8333, 0.0, 0.4752], ["C", 0.6667, 0.1667, 0.4752], ["C", 0.8333, 0.5, 0.4752], ["C", 0.0, 0.8333, 0.4752], ["C", 0.0, 0.3333, 0.4752], ["Si", 0.1667, 0.6667, 0.434], ["Si", 0.3333, 0.0, 0.434], ["Si", 0.1667, 0.1667, 0.434], ["Si", 0.3333, 0.5, 0.434], ["Si", 0.5, 0.8333, 0.434], ["Si", 0.5, 0.3333, 0.434], ["Si", 0.6667, 0.6667, 0.434], ["Si", 0.8333, 0.0, 0.434], ["Si", 0.6667, 0.1667, 0.434], ["Si", 0.8333, 0.5, 0.434], ["Si", 0.0, 0.8333, 0.434], ["Si", 0.0, 0.3333, 0.434], ["C", 1.0, 0.5, 0.4203], ["C", 0.1667, 0.8333, 0.4203], ["C", 0.0, 0.0, 0.4203], ["C", 0.1667, 0.3333, 0.4203], ["C", 0.3333, 0.6667, 0.4203], ["C", 0.3333, 0.1667, 0.4203], ["C", 0.5, 0.5, 0.4203], ["C", 0.6667, 0.8333, 0.4203], ["C", 0.5, 1.0, 0.4203], ["C", 0.6667, 0.3333, 0.4203], ["C", 0.8333, 0.6667, 0.4203], ["C", 0.8333, 0.1667, 0.4203], ["Si", 1.0, 0.5, 0.3789], ["Si", 0.1667, 0.8333, 0.3789], ["Si", 0.0, 0.0, 0.3789], ["Si", 0.1667, 0.3333, 0.3789], ["Si", 0.3333, 0.6667, 0.3789], ["Si", 0.3333, 0.1667, 0.3789], ["Si", 0.5, 0.5, 0.3789], ["Si", 0.6667, 0.8333, 0.3789], ["Si", 0.5, 1.0, 0.3789], ["Si", 0.6667, 0.3333, 0.3789], ["Si", 0.8333, 0.6667, 0.3789], ["Si", 0.8333, 0.1667, 0.3789], ["C", 0.1667, 0.6667, 0.3651], ["C", 0.3333, 0.0, 0.3651], ["C", 0.1667, 0.1667, 0.3651], ["C", 0.3333, 0.5, 0.3651], ["C", 0.5, 0.8333, 0.3651], ["C", 0.5, 0.3333, 0.3651], ["C", 0.6667, 0.6667, 0.3651], ["C", 0.8333, 0.0, 0.3651], ["C", 0.6667, 0.1667, 0.3651], ["C", 0.8333, 0.5, 0.3651], ["C", 0.0, 0.8333, 0.3651], ["C", 0.0, 0.3333, 0.3651], ["H", 0.1667, 0.6667, 0.3417], ["H", 0.3333, 0.0, 0.3417], ["H", 0.1667, 0.1667, 0.3417], ["H", 0.3333, 0.5, 0.3417], ["H", 0.5, 0.8333, 0.3417], ["H", 0.5, 0.3333, 0.3417], ["H", 0.6667, 0.6667, 0.3417], ["H", 0.8333, 0.0, 0.3417], ["H", 0.6667, 0.1667, 0.3417], ["H", 0.8333, 0.5, 0.3417], ["H", 0.0, 0.8333, 0.3417], ["H", 0.0, 0.3333, 0.3417], ["Si", 0.0016, 0.5054, 0.9993], ["Si", 0.1669, 0.8358, 0.9997], ["Si", 0.0042, 0.005, 0.0006], ["Si", 0.1664, 0.338, 0.9993], ["Si", 0.3377, 0.674, 0.997], ["Si", 0.337, 0.1734, 0.9998], ["Si", 0.502, 0.5028, 0.0003], ["Si", 0.6675, 0.8414, 0.0019], ["Si", 0.5021, 0.0035, 0.9989], ["Si", 0.6672, 0.3343, 0.9998], ["Si", 0.8297, 0.6699, 0.0008], ["Si", 0.8345, 0.1747, 0.9987], ["C", 0.1698, 0.6704, 0.0127], ["C", 0.3344, 0.004, 0.0126], ["C", 0.1696, 0.1723, 0.0136], ["C", 0.3346, 0.5046, 0.0122], ["C", 0.4989, 0.8372, 0.014], ["C", 0.5026, 0.3373, 0.014], ["C", 0.6654, 0.6707, 0.0145], ["C", 0.8377, 0.0082, 0.0132], ["C", 0.6678, 0.1692, 0.0137], ["C", 0.8333, 0.5035, 0.013], ["C", 0.9995, 0.8355, 0.0139], ["C", 0.0008, 0.3378, 0.0133], ["Si", 0.1677, 0.6673, 0.0544], ["Si", 0.3336, 0.0006, 0.0544], ["Si", 0.1672, 0.1678, 0.0549], ["Si", 0.3334, 0.5011, 0.0543], ["Si", 0.4989, 0.8337, 0.0549], ["Si", 0.5004, 0.3338, 0.0551], ["Si", 0.6662, 0.667, 0.0554], ["Si", 0.8344, 0.0021, 0.0548], ["Si", 0.6669, 0.1669, 0.0548], ["Si", 0.8334, 0.5005, 0.0547], ["Si", 0.9999, 0.8335, 0.0551], ["Si", 1.0, 0.3339, 0.0547], ["C", 0.1667, 0.5, 0.0687], ["C", 0.3333, 0.8333, 0.0687], ["C", 0.1667, 1.0, 0.0687], ["C", 0.3333, 0.3333, 0.0687], ["C", 0.5, 0.6667, 0.0687], ["C", 0.5, 0.1667, 0.0687], ["C", 0.6667, 0.5, 0.0687], ["C", 0.8333, 0.8333, 0.0687], ["C", 0.6667, 1.0, 0.0687], ["C", 0.8333, 0.3333, 0.0687], ["C", 0.0, 0.6667, 0.0687], ["C", 0.0, 0.1667, 0.0687], ["Si", 0.1667, 0.5, 0.1101], ["Si", 0.3333, 0.8333, 0.1101], ["Si", 0.1667, 1.0, 0.1101], ["Si", 0.3333, 0.3333, 0.1101], ["Si", 0.5, 0.6667, 0.1101], ["Si", 0.5, 0.1667, 0.1101], ["Si", 0.6667, 0.5, 0.1101], ["Si", 0.8333, 0.8333, 0.1101], ["Si", 0.6667, 1.0, 0.1101], ["Si", 0.8333, 0.3333, 0.1101], ["Si", 0.0, 0.6667, 0.1101], ["Si", 0.0, 0.1667, 0.1101], ["C", 0.1667, 0.6667, 0.1239], ["C", 0.3333, 0.0, 0.1239], ["C", 0.1667, 0.1667, 0.1239], ["C", 0.3333, 0.5, 0.1239], ["C", 0.5, 0.8333, 0.1239], ["C", 0.5, 0.3333, 0.1239], ["C", 0.6667, 0.6667, 0.1239], ["C", 0.8333, 0.0, 0.1239], ["C", 0.6667, 0.1667, 0.1239], ["C", 0.8333, 0.5, 0.1239], ["C", 0.0, 0.8333, 0.1239], ["C", 0.0, 0.3333, 0.1239], ["Si", 0.1667, 0.6667, 0.1651], ["Si", 0.3333, 0.0, 0.1651], ["Si", 0.1667, 0.1667, 0.1651], ["Si", 0.3333, 0.5, 0.1651], ["Si", 0.5, 0.8333, 0.1651], ["Si", 0.5, 0.3333, 0.1651], ["Si", 0.6667, 0.6667, 0.1651], ["Si", 0.8333, 0.0, 0.1651], ["Si", 0.6667, 0.1667, 0.1651], ["Si", 0.8333, 0.5, 0.1651], ["Si", 0.0, 0.8333, 0.1651], ["Si", 0.0, 0.3333, 0.1651], ["C", 1.0, 0.5, 0.1788], ["C", 0.1667, 0.8333, 0.1788], ["C", 0.0, 0.0, 0.1788], ["C", 0.1667, 0.3333, 0.1788], ["C", 0.3333, 0.6667, 0.1788], ["C", 0.3333, 0.1667, 0.1788], ["C", 0.5, 0.5, 0.1788], ["C", 0.6667, 0.8333, 0.1788], ["C", 0.5, 1.0, 0.1788], ["C", 0.6667, 0.3333, 0.1788], ["C", 0.8333, 0.6667, 0.1788], ["C", 0.8333, 0.1667, 0.1788], ["Si", 1.0, 0.5, 0.2202], ["Si", 0.1667, 0.8333, 0.2202], ["Si", 0.0, 0.0, 0.2202], ["Si", 0.1667, 0.3333, 0.2202], ["Si", 0.3333, 0.6667, 0.2202], ["Si", 0.3333, 0.1667, 0.2202], ["Si", 0.5, 0.5, 0.2202], ["Si", 0.6667, 0.8333, 0.2202], ["Si", 0.5, 1.0, 0.2202], ["Si", 0.6667, 0.3333, 0.2202], ["Si", 0.8333, 0.6667, 0.2202], ["Si", 0.8333, 0.1667, 0.2202], ["C", 0.1667, 0.6667, 0.234], ["C", 0.3333, 0.0, 0.234], ["C", 0.1667, 0.1667, 0.234], ["C", 0.3333, 0.5, 0.234], ["C", 0.5, 0.8333, 0.234], ["C", 0.5, 0.3333, 0.234], ["C", 0.6667, 0.6667, 0.234], ["C", 0.8333, 0.0, 0.234], ["C", 0.6667, 0.1667, 0.234], ["C", 0.8333, 0.5, 0.234], ["C", 0.0, 0.8333, 0.234], ["C", 0.0, 0.3333, 0.234], ["H", 0.1667, 0.6667, 0.2574], ["H", 0.3333, 0.0, 0.2574], ["H", 0.1667, 0.1667, 0.2574], ["H", 0.3333, 0.5, 0.2574], ["H", 0.5, 0.8333, 0.2574], ["H", 0.5, 0.3333, 0.2574], ["H", 0.6667, 0.6667, 0.2574], ["H", 0.8333, 0.0, 0.2574], ["H", 0.6667, 0.1667, 0.2574], ["H", 0.8333, 0.5, 0.2574], ["H", 0.0, 0.8333, 0.2574], ["H", 0.0, 0.3333, 0.2574], ["O", 0.5177, 0.5049, 0.9639], ["Zr", 0.883, 0.0205, 0.8907], ["Zr", 0.3168, 0.067, 0.7191], ["O", 0.8271, 0.8502, 0.9195], ["Zr", 0.7242, 0.8896, 0.8233], ["O", 0.5844, 0.2106, 0.9115], ["O", 0.6575, 0.3215, 0.964], ["O", 0.1191, 0.0406, 0.6865], ["O", 0.6694, 0.1676, 0.6812], ["O", 0.5296, 0.7045, 0.8309], ["O", 0.9382, 0.3163, 0.7903], ["O", 0.8011, 0.3772, 0.8437], ["O", 0.2383, 0.4044, 0.8096], ["O", 0.02, 0.2032, 0.9152], ["O", 0.3315, 0.1624, 0.6331], ["Zr", 0.1816, 0.8779, 0.8812], ["O", 0.1516, 0.8283, 0.6349], ["O", 0.4778, 0.2142, 0.7411], ["Zr", 0.02, 0.3876, 0.9312], ["O", 0.2517, 0.0444, 0.8503], ["O", 0.1533, 0.0573, 0.7425], ["O", 0.5575, 0.5175, 0.7996], ["O", 0.7303, 0.0155, 0.7875], ["Zr", 0.1766, 0.1802, 0.9355], ["Zr", 0.002, 0.0874, 0.7163], ["O", 0.8348, 0.919, 0.6873], ["O", 0.0166, 0.7285, 0.7549], ["Zr", 0.9074, 0.5628, 0.8705], ["Zr", 0.9923, 0.8207, 0.9396], ["Zr", 0.016, 0.9246, 0.7776], ["O", 0.5639, 0.7401, 0.7598], ["O", 0.0827, 0.7113, 0.8518], ["Ga", 0.0874, 0.2877, 0.7831], ["O", 0.7963, 0.6822, 0.6926], ["O", 0.1914, 0.9042, 0.7943], ["Zr", 0.5252, 0.3471, 0.9327], ["O", 0.1517, 0.8305, 0.9642], ["Zr", 0.7488, 0.2134, 0.8066], ["O", 0.182, 0.5355, 0.9109], ["Zr", 0.7056, 0.2063, 0.8762], ["O", 0.8172, 0.6786, 0.9645], ["Zr", 0.5994, 0.396, 0.8298], ["O", 0.0877, 0.2782, 0.7419], ["O", 0.4996, 0.6955, 0.9063], ["O", 0.3483, 0.8971, 0.7416], ["Zr", 0.5692, 0.62, 0.8707], ["O", 0.7033, 0.5708, 0.741], ["Zr", 0.7209, 0.0062, 0.6702], ["O", 0.3897, 0.4483, 0.7547], ["Zr", 0.2113, 0.7514, 0.7688], ["O", 0.3259, 0.8507, 0.9008], ["O", 0.6667, 0.856, 0.6369], ["Zr", 0.381, 0.0506, 0.8143], ["O", 0.3942, 0.793, 0.7925], ["O", 0.1925, 0.3335, 0.6355], ["O", 0.0422, 0.1313, 0.8597], ["O", 0.0647, 0.7525, 0.6902], ["Ga", 0.6589, 0.1335, 0.9413], ["O", 0.2391, 0.6016, 0.6911], ["O", 0.3445, 0.1955, 0.9639], ["O", 0.3529, 0.6823, 0.9615], ["Zr", 0.8712, 0.3349, 0.6679], ["Zr", 0.2382, 0.7656, 0.6684], ["O", 0.8917, 0.4446, 0.7039], ["Zr", 0.3607, 0.5279, 0.6628], ["O", 0.001, 0.5021, 0.9638], ["O", 0.6743, 0.3255, 0.6361], ["O", 0.4944, 0.5084, 0.6352], ["O", 0.5412, 0.0817, 0.7865], ["Zr", 0.4131, 0.5915, 0.7919], ["O", 0.9202, 0.189, 0.6873], ["Zr", 0.677, 0.7507, 0.72], ["O", 0.8458, 0.6846, 0.634], ["Zr", 0.5538, 0.3989, 0.7629], ["O", 0.8242, 0.1621, 0.635], ["O", 0.8777, 0.3871, 0.8977], ["O", 0.012, 0.006, 0.6344], ["O", 0.6652, 0.8468, 0.9667], ["O", 0.4331, 0.4119, 0.8539], ["Ga", 0.3357, 0.7079, 0.9219], ["O", 0.9965, 0.7094, 0.9042], ["O", 0.549, 0.1772, 0.8442], ["O", 0.9969, 0.4879, 0.637], ["Zr", 0.9552, 0.8327, 0.6641], ["O", 0.4932, 0.9951, 0.634], ["Zr", 0.2617, 0.4691, 0.7256], ["O", 0.7301, 0.5755, 0.8554], ["O", 0.3959, 0.2219, 0.6862], ["O", 0.6856, 0.366, 0.7918], ["O", 0.2381, 0.3454, 0.6889], ["O", 0.2235, 0.5707, 0.7598], ["Zr", 0.5554, 0.9279, 0.7591], ["O", 0.8769, 0.913, 0.7429], ["O", 0.7557, 0.0918, 0.8444], ["O", 0.3901, 0.2337, 0.8061], ["Zr", 0.6369, 0.6979, 0.9385], ["O", 0.6312, 0.5361, 0.9095], ["O", 0.7307, 0.0736, 0.9056], ["Zr", 0.2222, 0.2261, 0.8371], ["O", 0.3259, 0.6694, 0.6358], ["O", 0.7494, 0.8414, 0.8653], ["Ga", 0.2194, 0.1981, 0.6608], ["O", 0.4841, 0.6073, 0.6996], ["O", 0.1557, 0.3318, 0.9631], ["Zr", 0.5005, 0.1584, 0.6598], ["O", 0.3455, 0.292, 0.911], ["O", 0.1143, 0.9922, 0.9098], ["O", 0.6288, 0.9232, 0.7155], ["O", 0.8542, 0.8333, 0.8055], ["O", 0.0229, 0.0072, 0.9647], ["O", 0.3656, 0.9604, 0.6846], ["Zr", 0.8945, 0.6145, 0.7198], ["O", 0.5087, 0.0058, 0.9633], ["O", 0.8318, 0.1909, 0.9624], ["O", 0.0873, 0.1232, 0.7986]]}, "structure_after_r2scan": {"lattice_angstrom": [[9.228, 5.328, 0.0], [-9.228, 5.328, 0.0], [0.0, 0.0, 45.743]], "sites_fractional": [["Si", 0.9986, 0.4962, 0.6009], ["Si", 0.1624, 0.8305, 0.5993], ["Si", 0.0006, 0.9995, 0.5985], ["Si", 0.1677, 0.3318, 0.5983], ["Si", 0.3325, 0.6657, 0.5989], ["Si", 0.3322, 0.1652, 0.5984], ["Si", 0.5013, 0.5001, 0.599], ["Si", 0.6661, 0.8339, 0.6006], ["Si", 0.4985, 0.996, 0.5985], ["Si", 0.6685, 0.331, 0.6001], ["Si", 0.8329, 0.667, 0.5985], ["Si", 0.8312, 0.1621, 0.5988], ["C", 0.1647, 0.6642, 0.5864], ["C", 0.3311, 0.9975, 0.5857], ["C", 0.1668, 0.1658, 0.5849], ["C", 0.3333, 0.4997, 0.5853], ["C", 0.4992, 0.8305, 0.5855], ["C", 0.5013, 0.3322, 0.5862], ["C", 0.6661, 0.6673, 0.5858], ["C", 0.833, 0.9976, 0.5856], ["C", 0.6659, 0.1644, 0.5853], ["C", 0.8336, 0.4986, 0.5864], ["C", 0.9997, 0.8332, 0.5848], ["C", 0.9994, 0.3311, 0.5861], ["Si", 0.1659, 0.666, 0.5445], ["Si", 0.3326, 0.9994, 0.5442], ["Si", 0.1666, 0.1664, 0.5438], ["Si", 0.3333, 0.5002, 0.544], ["Si", 0.5, 0.8326, 0.5442], ["Si", 0.5006, 0.3331, 0.5444], ["Si", 0.6664, 0.6672, 0.5444], ["Si", 0.8329, 0.9991, 0.5442], ["Si", 0.6665, 0.1664, 0.5442], ["Si", 0.8334, 0.4994, 0.5446], ["Si", 0.0001, 0.8335, 0.5439], ["Si", 0.9998, 0.3331, 0.5444], ["C", 0.1667, 0.5, 0.5304], ["C", 0.3333, 0.8333, 0.5304], ["C", 0.1667, 1.0, 0.5304], ["C", 0.3333, 0.3333, 0.5304], ["C", 0.5, 0.6667, 0.5304], ["C", 0.5, 0.1667, 0.5304], ["C", 0.6667, 0.5, 0.5304], ["C", 0.8333, 0.8333, 0.5304], ["C", 0.6667, 1.0, 0.5304], ["C", 0.8333, 0.3333, 0.5304], ["C", 0.0, 0.6667, 0.5304], ["C", 0.0, 0.1667, 0.5304], ["Si", 0.1667, 0.5, 0.489], ["Si", 0.3333, 0.8333, 0.489], ["Si", 0.1667, 1.0, 0.489], ["Si", 0.3333, 0.3333, 0.489], ["Si", 0.5, 0.6667, 0.489], ["Si", 0.5, 0.1667, 0.489], ["Si", 0.6667, 0.5, 0.489], ["Si", 0.8333, 0.8333, 0.489], ["Si", 0.6667, 1.0, 0.489], ["Si", 0.8333, 0.3333, 0.489], ["Si", 0.0, 0.6667, 0.489], ["Si", 0.0, 0.1667, 0.489], ["C", 0.1667, 0.6667, 0.4752], ["C", 0.3333, 0.0, 0.4752], ["C", 0.1667, 0.1667, 0.4752], ["C", 0.3333, 0.5, 0.4752], ["C", 0.5, 0.8333, 0.4752], ["C", 0.5, 0.3333, 0.4752], ["C", 0.6667, 0.6667, 0.4752], ["C", 0.8333, 0.0, 0.4752], ["C", 0.6667, 0.1667, 0.4752], ["C", 0.8333, 0.5, 0.4752], ["C", 0.0, 0.8333, 0.4752], ["C", 0.0, 0.3333, 0.4752], ["Si", 0.1667, 0.6667, 0.434], ["Si", 0.3333, 0.0, 0.434], ["Si", 0.1667, 0.1667, 0.434], ["Si", 0.3333, 0.5, 0.434], ["Si", 0.5, 0.8333, 0.434], ["Si", 0.5, 0.3333, 0.434], ["Si", 0.6667, 0.6667, 0.434], ["Si", 0.8333, 0.0, 0.434], ["Si", 0.6667, 0.1667, 0.434], ["Si", 0.8333, 0.5, 0.434], ["Si", 0.0, 0.8333, 0.434], ["Si", 0.0, 0.3333, 0.434], ["C", 1.0, 0.5, 0.4203], ["C", 0.1667, 0.8333, 0.4203], ["C", 0.0, 0.0, 0.4203], ["C", 0.1667, 0.3333, 0.4203], ["C", 0.3333, 0.6667, 0.4203], ["C", 0.3333, 0.1667, 0.4203], ["C", 0.5, 0.5, 0.4203], ["C", 0.6667, 0.8333, 0.4203], ["C", 0.5, 1.0, 0.4203], ["C", 0.6667, 0.3333, 0.4203], ["C", 0.8333, 0.6667, 0.4203], ["C", 0.8333, 0.1667, 0.4203], ["Si", 1.0, 0.5, 0.3789], ["Si", 0.1667, 0.8333, 0.3789], ["Si", 0.0, 0.0, 0.3789], ["Si", 0.1667, 0.3333, 0.3789], ["Si", 0.3333, 0.6667, 0.3789], ["Si", 0.3333, 0.1667, 0.3789], ["Si", 0.5, 0.5, 0.3789], ["Si", 0.6667, 0.8333, 0.3789], ["Si", 0.5, 1.0, 0.3789], ["Si", 0.6667, 0.3333, 0.3789], ["Si", 0.8333, 0.6667, 0.3789], ["Si", 0.8333, 0.1667, 0.3789], ["C", 0.1667, 0.6667, 0.3651], ["C", 0.3333, 0.0, 0.3651], ["C", 0.1667, 0.1667, 0.3651], ["C", 0.3333, 0.5, 0.3651], ["C", 0.5, 0.8333, 0.3651], ["C", 0.5, 0.3333, 0.3651], ["C", 0.6667, 0.6667, 0.3651], ["C", 0.8333, 0.0, 0.3651], ["C", 0.6667, 0.1667, 0.3651], ["C", 0.8333, 0.5, 0.3651], ["C", 0.0, 0.8333, 0.3651], ["C", 0.0, 0.3333, 0.3651], ["H", 0.1667, 0.6667, 0.3417], ["H", 0.3333, 0.0, 0.3417], ["H", 0.1667, 0.1667, 0.3417], ["H", 0.3333, 0.5, 0.3417], ["H", 0.5, 0.8333, 0.3417], ["H", 0.5, 0.3333, 0.3417], ["H", 0.6667, 0.6667, 0.3417], ["H", 0.8333, 0.0, 0.3417], ["H", 0.6667, 0.1667, 0.3417], ["H", 0.8333, 0.5, 0.3417], ["H", 0.0, 0.8333, 0.3417], ["H", 0.0, 0.3333, 0.3417], ["Si", 0.0007, 0.5017, 0.9993], ["Si", 0.1657, 0.832, 0.0], ["Si", 0.0032, 0.001, 0.0006], ["Si", 0.1645, 0.3337, 0.9993], ["Si", 0.3361, 0.67, 0.9974], ["Si", 0.3355, 0.1705, 0.0001], ["Si", 0.5014, 0.5003, 0.0004], ["Si", 0.6656, 0.8377, 0.0018], ["Si", 0.4999, 0.9999, 0.9994], ["Si", 0.6659, 0.3312, 0.0001], ["Si", 0.8291, 0.6674, 0.001], ["Si", 0.8328, 0.1709, 0.9991], ["C", 0.1687, 0.6671, 0.0129], ["C", 0.3328, 0.0012, 0.0127], ["C", 0.1681, 0.1691, 0.0137], ["C", 0.3333, 0.5009, 0.012], ["C", 0.4978, 0.8342, 0.014], ["C", 0.5016, 0.3348, 0.014], ["C", 0.6646, 0.6683, 0.0145], ["C", 0.8363, 0.0045, 0.013], ["C", 0.6663, 0.1663, 0.0139], ["C", 0.8326, 0.5009, 0.0128], ["C", 0.9986, 0.8325, 0.0141], ["C", 0.9998, 0.3348, 0.0134], ["Si", 0.1675, 0.6666, 0.0544], ["Si", 0.3333, 0.0001, 0.0546], ["Si", 0.167, 0.1672, 0.0549], ["Si", 0.3331, 0.5003, 0.0543], ["Si", 0.4988, 0.8331, 0.0549], ["Si", 0.5002, 0.3334, 0.0551], ["Si", 0.666, 0.6666, 0.0554], ["Si", 0.8342, 0.0014, 0.0548], ["Si", 0.6666, 0.1663, 0.0549], ["Si", 0.8332, 0.5, 0.0547], ["Si", 0.9996, 0.833, 0.0552], ["Si", 0.9998, 0.3333, 0.0547], ["C", 0.1667, 0.5, 0.0687], ["C", 0.3333, 0.8333, 0.0687], ["C", 0.1667, 1.0, 0.0687], ["C", 0.3333, 0.3333, 0.0687], ["C", 0.5, 0.6667, 0.0687], ["C", 0.5, 0.1667, 0.0687], ["C", 0.6667, 0.5, 0.0687], ["C", 0.8333, 0.8333, 0.0687], ["C", 0.6667, 1.0, 0.0687], ["C", 0.8333, 0.3333, 0.0687], ["C", 0.0, 0.6667, 0.0687], ["C", 0.0, 0.1667, 0.0687], ["Si", 0.1667, 0.5, 0.1101], ["Si", 0.3333, 0.8333, 0.1101], ["Si", 0.1667, 1.0, 0.1101], ["Si", 0.3333, 0.3333, 0.1101], ["Si", 0.5, 0.6667, 0.1101], ["Si", 0.5, 0.1667, 0.1101], ["Si", 0.6667, 0.5, 0.1101], ["Si", 0.8333, 0.8333, 0.1101], ["Si", 0.6667, 1.0, 0.1101], ["Si", 0.8333, 0.3333, 0.1101], ["Si", 0.0, 0.6667, 0.1101], ["Si", 0.0, 0.1667, 0.1101], ["C", 0.1667, 0.6667, 0.1239], ["C", 0.3333, 0.0, 0.1239], ["C", 0.1667, 0.1667, 0.1239], ["C", 0.3333, 0.5, 0.1239], ["C", 0.5, 0.8333, 0.1239], ["C", 0.5, 0.3333, 0.1239], ["C", 0.6667, 0.6667, 0.1239], ["C", 0.8333, 0.0, 0.1239], ["C", 0.6667, 0.1667, 0.1239], ["C", 0.8333, 0.5, 0.1239], ["C", 0.0, 0.8333, 0.1239], ["C", 0.0, 0.3333, 0.1239], ["Si", 0.1667, 0.6667, 0.1651], ["Si", 0.3333, 0.0, 0.1651], ["Si", 0.1667, 0.1667, 0.1651], ["Si", 0.3333, 0.5, 0.1651], ["Si", 0.5, 0.8333, 0.1651], ["Si", 0.5, 0.3333, 0.1651], ["Si", 0.6667, 0.6667, 0.1651], ["Si", 0.8333, 0.0, 0.1651], ["Si", 0.6667, 0.1667, 0.1651], ["Si", 0.8333, 0.5, 0.1651], ["Si", 0.0, 0.8333, 0.1651], ["Si", 0.0, 0.3333, 0.1651], ["C", 1.0, 0.5, 0.1788], ["C", 0.1667, 0.8333, 0.1788], ["C", 0.0, 0.0, 0.1788], ["C", 0.1667, 0.3333, 0.1788], ["C", 0.3333, 0.6667, 0.1788], ["C", 0.3333, 0.1667, 0.1788], ["C", 0.5, 0.5, 0.1788], ["C", 0.6667, 0.8333, 0.1788], ["C", 0.5, 1.0, 0.1788], ["C", 0.6667, 0.3333, 0.1788], ["C", 0.8333, 0.6667, 0.1788], ["C", 0.8333, 0.1667, 0.1788], ["Si", 1.0, 0.5, 0.2202], ["Si", 0.1667, 0.8333, 0.2202], ["Si", 0.0, 0.0, 0.2202], ["Si", 0.1667, 0.3333, 0.2202], ["Si", 0.3333, 0.6667, 0.2202], ["Si", 0.3333, 0.1667, 0.2202], ["Si", 0.5, 0.5, 0.2202], ["Si", 0.6667, 0.8333, 0.2202], ["Si", 0.5, 1.0, 0.2202], ["Si", 0.6667, 0.3333, 0.2202], ["Si", 0.8333, 0.6667, 0.2202], ["Si", 0.8333, 0.1667, 0.2202], ["C", 0.1667, 0.6667, 0.234], ["C", 0.3333, 0.0, 0.234], ["C", 0.1667, 0.1667, 0.234], ["C", 0.3333, 0.5, 0.234], ["C", 0.5, 0.8333, 0.234], ["C", 0.5, 0.3333, 0.234], ["C", 0.6667, 0.6667, 0.234], ["C", 0.8333, 0.0, 0.234], ["C", 0.6667, 0.1667, 0.234], ["C", 0.8333, 0.5, 0.234], ["C", 0.0, 0.8333, 0.234], ["C", 0.0, 0.3333, 0.234], ["H", 0.1667, 0.6667, 0.2574], ["H", 0.3333, 0.0, 0.2574], ["H", 0.1667, 0.1667, 0.2574], ["H", 0.3333, 0.5, 0.2574], ["H", 0.5, 0.8333, 0.2574], ["H", 0.5, 0.3333, 0.2574], ["H", 0.6667, 0.6667, 0.2574], ["H", 0.8333, 0.0, 0.2574], ["H", 0.6667, 0.1667, 0.2574], ["H", 0.8333, 0.5, 0.2574], ["H", 0.0, 0.8333, 0.2574], ["H", 0.0, 0.3333, 0.2574], ["O", 0.5194, 0.5025, 0.964], ["Zr", 0.8706, 0.0094, 0.8897], ["Zr", 0.3194, 0.0406, 0.72], ["O", 0.8313, 0.8492, 0.9195], ["Zr", 0.7278, 0.8622, 0.8239], ["O", 0.5783, 0.2012, 0.912], ["O", 0.655, 0.3153, 0.9642], ["O", 0.1211, 0.0252, 0.6857], ["O", 0.6732, 0.1546, 0.6805], ["O", 0.5325, 0.6783, 0.83], ["O", 0.9355, 0.2839, 0.7914], ["O", 0.7967, 0.3551, 0.8443], ["O", 0.237, 0.379, 0.8086], ["O", 0.0118, 0.1862, 0.915], ["O", 0.3292, 0.164, 0.6351], ["Zr", 0.1801, 0.8602, 0.8813], ["O", 0.1479, 0.8203, 0.6356], ["O", 0.464, 0.1685, 0.7478], ["Zr", 0.014, 0.3727, 0.9324], ["O", 0.2496, 0.0237, 0.8496], ["O", 0.1474, 0.0261, 0.7418], ["O", 0.5601, 0.4923, 0.7987], ["O", 0.7309, 0.9865, 0.789], ["Zr", 0.1728, 0.1693, 0.9352], ["Zr", 0.9998, 0.0604, 0.7165], ["O", 0.8336, 0.899, 0.687], ["O", 0.0151, 0.7008, 0.7553], ["Zr", 0.9058, 0.5444, 0.8711], ["Zr", 0.9944, 0.8132, 0.9396], ["Zr", 0.0156, 0.8942, 0.7773], ["O", 0.5639, 0.7126, 0.7591], ["O", 0.0822, 0.6902, 0.8524], ["Ga", 0.0857, 0.2585, 0.7827], ["O", 0.7982, 0.6629, 0.6925], ["O", 0.1926, 0.8769, 0.794], ["Zr", 0.521, 0.3402, 0.9336], ["O", 0.1498, 0.8222, 0.9645], ["Zr", 0.7469, 0.1858, 0.8084], ["O", 0.1762, 0.5191, 0.9113], ["Zr", 0.6965, 0.1888, 0.8775], ["O", 0.8173, 0.6763, 0.9646], ["Zr", 0.5996, 0.3736, 0.8296], ["O", 0.087, 0.2503, 0.7415], ["O", 0.4956, 0.6783, 0.9064], ["O", 0.349, 0.8661, 0.7417], ["Zr", 0.5642, 0.5956, 0.8714], ["O", 0.6991, 0.539, 0.7398], ["Zr", 0.7228, 0.9933, 0.6701], ["O", 0.3884, 0.4193, 0.7539], ["Zr", 0.2111, 0.7214, 0.7687], ["O", 0.3241, 0.8326, 0.9006], ["O", 0.6671, 0.8492, 0.6364], ["Zr", 0.3781, 0.0312, 0.8136], ["O", 0.3917, 0.758, 0.7919], ["O", 0.1814, 0.3294, 0.6346], ["O", 0.0407, 0.1103, 0.8599], ["O", 0.0641, 0.7335, 0.6906], ["Ga", 0.6542, 0.1267, 0.9423], ["O", 0.2364, 0.5793, 0.6904], ["O", 0.3424, 0.1919, 0.964], ["O", 0.3493, 0.6738, 0.9618], ["Zr", 0.8747, 0.3209, 0.6671], ["Zr", 0.2344, 0.7458, 0.6681], ["O", 0.8936, 0.4233, 0.7042], ["Zr", 0.3562, 0.5092, 0.662], ["O", 0.0001, 0.4951, 0.9638], ["O", 0.6704, 0.3179, 0.6363], ["O", 0.4953, 0.5029, 0.6346], ["O", 0.5417, 0.0478, 0.789], ["Zr", 0.4137, 0.5638, 0.7913], ["O", 0.9238, 0.1698, 0.6863], ["Zr", 0.6738, 0.7257, 0.7191], ["O", 0.8409, 0.6814, 0.6337], ["Zr", 0.5505, 0.3688, 0.7628], ["O", 0.8273, 0.1549, 0.6347], ["O", 0.8716, 0.3695, 0.8985], ["O", 0.0147, 0.0064, 0.6348], ["O", 0.6614, 0.8397, 0.9664], ["O", 0.4313, 0.3887, 0.8536], ["Ga", 0.3322, 0.69, 0.9222], ["O", 0.9903, 0.6968, 0.9038], ["O", 0.546, 0.1532, 0.8442], ["O", 0.9962, 0.4833, 0.6371], ["Zr", 0.9561, 0.8154, 0.6645], ["O", 0.4914, 0.9888, 0.634], ["Zr", 0.2624, 0.4429, 0.7247], ["O", 0.7253, 0.5515, 0.8558], ["O", 0.4225, 0.2082, 0.6929], ["O", 0.6827, 0.3353, 0.7921], ["O", 0.239, 0.3205, 0.6869], ["O", 0.2207, 0.5403, 0.7585], ["Zr", 0.5554, 0.8997, 0.7598], ["O", 0.8734, 0.8842, 0.7429], ["O", 0.7573, 0.0693, 0.8474], ["O", 0.3901, 0.2149, 0.8062], ["Zr", 0.6405, 0.6946, 0.9385], ["O", 0.6331, 0.5285, 0.9101], ["O", 0.7188, 0.0573, 0.9072], ["Zr", 0.2205, 0.2035, 0.8374], ["O", 0.3261, 0.6599, 0.6357], ["O", 0.7425, 0.8158, 0.8662], ["Ga", 0.1758, 0.1701, 0.6564], ["O", 0.4786, 0.5816, 0.6996], ["O", 0.1502, 0.3211, 0.9631], ["Zr", 0.4994, 0.1503, 0.6606], ["O", 0.3436, 0.2899, 0.9114], ["O", 0.129, 0.9819, 0.9111], ["O", 0.6307, 0.9023, 0.7159], ["O", 0.8582, 0.8056, 0.8063], ["O", 0.0234, 0.9999, 0.9647], ["O", 0.3644, 0.9399, 0.6842], ["Zr", 0.8927, 0.5908, 0.7201], ["O", 0.5036, 0.0002, 0.9639], ["O", 0.829, 0.1863, 0.9627], ["O", 0.0873, 0.0951, 0.7984]]}, "definitions": "The barrier for holes is the channel's valence edge less the insulator's, and that for electrons is the insulator's conduction edge less the channel's. By our own rule, the glass's valence edge passes over one filled level for every 20 anions, which in oxides usually puts it 0.2 to 0.7 eV under the highest, and with nitrogen can put it further. Its conduction edge passes over up to as many empty levels that are spread over fewer than ten atoms.", "run_times": ["r²SCAN and HSE06 on the channel's crystal (8 atoms): 8 s on 16 vCPUs (Intel Xeon).", "melt, quench and vibrations of the glass with PET-MAD, 6 runs (103 atoms): 2,707 to 3,228 s each on 4 vCPUs (AMD EPYC).", "r²SCAN relaxation of the glass in the DFT code, 6 runs (103 atoms): 132 to 308 s each on 16 vCPUs (AMD EPYC).", "levels of the glass in the DFT code, once with HSE06 and twice with dielectric-dependent PBE0, 6 runs (103 atoms): 269 to 403 s each on 16 vCPUs (AMD EPYC, Intel Xeon).", "melt and quench of the insulator on the channel with PET-MAD, 10 runs (283 atoms): 872 to 1,449 s each on 16 vCPUs (AMD EPYC, Intel Xeon).", "r²SCAN relaxation of the stack in the DFT code, 10 runs (379 atoms): 278 to 440 s each on 16 vCPUs (Intel Xeon)."]}